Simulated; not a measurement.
{"formula": "MgAgAl", "space_group": "Imma", "property": "relaxed structure and formation energy", "method": {"name": "r²SCAN", "program": "dft", "known_error": "On alloys and other crystals with few anions or none in our tests, it missed measured formation enthalpies by 0.05 eV per atom and volumes by 1.5% on average. Its competing phases and elements may have used any of our builds. Put on one zero, their energies agreed within 0.13 meV per atom in nine of ten, but about one magnetic run in fifty ended in another state."}, "notes": ["A learned potential took the relaxation's first steps, and DFT finished it. No distortion of lower symmetry was looked for, except any that an order of spins or orbitals brings, so the crystal may be unstable against one.", "The hull is built from a list of measured and predicted phases of these elements, in the same method. Most of those were relaxed by a learned potential and then loosely by DFT, which in a few left the potential's cell as it was.", "In our tests the cohesive energies of 22 transition metals missed by 0.4 eV per atom on average, and a compound carries its elements' errors in proportion.", "The states at the Fermi level are averaged over about 0.1 eV.", "The formation energy is relative to hcp Mg, fcc Ag and fcc Al."], "structure": {"cell": {"a": 5.33, "b": 5.5, "c": 7.388}, "sites": [["Mg", "4e", 0, 0.25, 0.6253], ["Ag", "4a", 0, 0, 0], ["Al", "4c", 0.25, 0.25, 0.25]], "relaxed_in": "r²SCAN", "before_relaxation": {"source": "a calculated one from the Alexandria database", "space_group": "Imma", "cell": {"a": 5.351, "b": 5.587, "c": 7.423}, "sites": [["Mg", "4e", 0, 0.25, 0.6252], ["Ag", "4a", 0, 0, 0], ["Al", "4c", 0.25, 0.25, 0.25]]}}, "values": {"formation_energy_eV_per_atom": -0.138, "energy_above_hull_meV_per_atom": 15, "cohesive_energy_eV_per_atom": 2.86, "band_gap_eV": 0.0, "states_at_fermi_level_per_eV_per_atom": 0.21, "unenhanced_sommerfeld_coefficient_mJ_per_K2_per_mol_of_atoms": 0.5, "density_g_per_cm3": 4.88, "volume_Å3_per_atom": 18.05, "magnetic_order": "none", "dimensions_of_bonding": 3, "is_polar": false, "nearest_neighbours_Å": {"Ag–Al": 2.66, "Mg–Al": 3.08}, "neighbours": {"Mg": "6 Al (2 at 3.08 and 4 at 3.19 Å), 6 Ag (2 at 3.09 and 4 at 3.14 Å) and 4 Mg (2 at 3.24 and 2 at 3.32 Å)", "Ag": "4 Al at 2.66 Å, 2 Ag at 2.75 Å and 6 Mg (2 at 3.09 and 4 at 3.14 Å) [icosahedron]", "Al": "4 Ag at 2.66 Å, 2 Al at 2.67 Å and 6 Mg (2 at 3.08 and 4 at 3.19 Å) [icosahedron]"}, "lowest_mixture_of_other_formulas": [{"formula": "Mg5Ag6Al", "space_group": "Immm", "share_of_atoms": 0.5, "formation_energy_eV_per_atom": -0.197, "structure_is_from": "Alexandria"}, {"formula": "Mg3Ag2Al", "space_group": "Fd-3m", "share_of_atoms": 0.25, "formation_energy_eV_per_atom": -0.174, "structure_is_by_analogy": true}, {"formula": "Al", "share_of_atoms": 0.25}], "energy_above_that_mixture_meV_per_atom": 4}, "notes_on_the_results": {"notes": ["The crystal lies 15 meV per atom above another structure of this formula, one from our own calculations in space group Cmcm. That structure has a formation energy of −0.153 eV per atom and 18.0 Å³ per atom, and is listed with 12 atoms in its primitive cell. On its own mesh of k-points, that structure's gap is zero in r²SCAN.", "No lower state came from starting with parallel spins."]}, "run_times": {"relaxation_and_ground_state": ["The learned potential PET-MAD, first guess at the structure, which DFT may not use (6 atoms): 10 s on 4 vCPUs (AMD EPYC).", "r²SCAN single point, 5 runs (6 atoms): from 6 s (75 k-points, spin-polarised) to 13 s (10×10×10 k-mesh) on 4 vCPUs (AMD EPYC), summing to 42 s.", "r²SCAN relaxation (6 atoms, 7×7×7 k-mesh, 4 steps): 15 s on 4 vCPUs (AMD EPYC).", "r²SCAN single point with band energies (6 atoms, 432 k-points, bands at 326 k-points): 9 s on 16 vCPUs (AMD EPYC).", "Together these used 6.9 vCPU-minutes."]}}